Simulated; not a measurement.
{"formula": "Fe11O12", "space_group": "P-1", "property": "orbital make-up of the electronic states", "method": {"name": "r²SCAN+U (U = 2.5 eV on Fe), with Löwdin's projections of the states", "program": "our DFT code", "known_error": "In our tests on eleven compounds of Cr to Ni, VASP's U, which acts on other orbitals than our DFT code's, gave the d states 1 to 9 points more of the valence edge, in one made the lowest empty state another band's, and moved the d states' centre up by up to 0.4 eV and the anion's p down by up to 0.6 in the five where those were compared, while another choice of orbitals often changes a share by 10 to 60% of itself."}, "notes": ["Our DFT code projects the states on free atoms' orbitals, made orthogonal by Löwdin's method, and our own script averages over energy, so counts and shares are approximate.", "A shell's centre is the mean energy of the middle 80% of its filled states, over all its element's atoms, and its marks are the means around their 10% and 90% points. Its count includes its share of the bonds, so a formally empty shell has one too.", "What a shell has below the lowest energy that is counted, as in the 2s bands of N, O and F, is left out, so its count can be short.", "Energies are from the valence-band top, and states are counted down to −12 eV. A shell may have gaps between its marks, so its centre is a mean and needn't be a level. Weight in a distant band can pull a mark far out, and the centre too.", "The U lowers the filled states of the shell that it acts on and raises the empty ones, so these figures depend on its size.", "The shares of the highest filled and the lowest empty state are means over any states that are degenerate with them. Those within 0.3 eV can differ, since a flatter band nearby can outweigh that state.", "The rest of the states lies in shells that aren't named, such as most elements' outer s, or in no orbital, as between the atoms. Most metals' empty p shells aren't projected on, so their neighbours' counts and shares take in part of that weight.", "The remaining notes are on the crystal's structure and ground state.", "In our tests on oxides, the gap in r²SCAN with a U missed measured ones by 0.5 eV on average, and was about as often too wide as too narrow.", "r²SCAN+U can choose the wrong magnetic order, or give one to a crystal that really has none."], "caution": "The crystal's structure or ground state is in some doubt; see the notes after the results.", "values": {"filled_shells": {"Fe 3d": {"electrons_per_atom": 6.1, "centre_eV": -4.08, "lower_mark_eV": -7.3, "upper_mark_eV": -0.7}, "O 2p": {"electrons_per_atom": 5.2, "centre_eV": -4.28, "lower_mark_eV": -6.8, "upper_mark_eV": -1.6}}, "shares_within_0.3_eV_of_the_valence_band_top_percent": {"Fe 3d": 88, "O 2p": 11, "the rest": 1}, "shares_within_0.3_eV_of_the_conduction_band_bottom_percent": {"Fe 3d": 91, "O 2p": 7, "the rest": 2}, "shares_of_the_highest_filled_state_percent": {"Fe 3d": 89, "O 2p": 10, "the rest": 1}, "shares_of_the_lowest_empty_state_percent": {"Fe 3d": 92, "O 2p": 7, "the rest": 1}}, "structure": {"cell": {"a": 6.153, "b": 6.776, "c": 6.714, "alpha": 72.2, "beta": 63.88, "gamma": 76.33}, "sites": [["Fe", "1a", 0, 0, 0], ["Fe", "2i", 0.0908, 0.3165, 0.1711], ["Fe", "2i", 0.1719, 0.6724, 0.3316], ["Fe", "2i", 0.2678, 0.9974, 0.4784], ["Fe", "2i", 0.3375, 0.3247, 0.6823], ["Fe", "2i", 0.4074, 0.6807, 0.8423], ["O", "2i", 0.0568, 0.6566, 0.0777], ["O", "2i", 0.0848, 0.9947, 0.2646], ["O", "2i", 0.2276, 0.3453, 0.4137], ["O", "2i", 0.2946, 0.6639, 0.5949], ["O", "2i", 0.3824, 0.9866, 0.7466], ["O", "2i", 0.4549, 0.358, 0.9158]], "relaxed_in": "r²SCAN+U (U = 2.5 eV on Fe)", "starting_structure": "a calculated one from the Materials Project"}, "ground_state": {"method": "r²SCAN+U", "program": "our DFT code", "energy_above_hull_meV_per_atom": 40, "magnetic_order": "antiferromagnetic"}, "notes_on_the_results": {"notes": ["The remaining notes are on the crystal's structure and ground state.", "The lowest calculated mixture of competing phases rests on the fitted energy of Fe, with which that metal's compounds are usually off by 0.1 eV for each of its atoms, and seldom by over 0.3. Alloys and other metal-rich compounds of Fe are left out in r²SCAN+U, and one of them might lower the mixture.", "The electrons with a U may settle in several states, and this is the lowest that a search found in this cell."]}, "run_times": {"this_property": ["Our DFT code, r²SCAN+U single point with density of states (46 atoms, 60 k-points, 450-point k-mesh for the density of states, spin-polarised): 10 min on 16 vCPUs (AMD EPYC)."]}}